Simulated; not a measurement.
{"fragment": "NH", "formula": "HN", "face": "NiAl(110)", "about": "Part of a network of reactions for the thermal atomic layer deposition of NiAl on itself. The slab was cut from the crystal at rev-vdW-DF2's lattice (a = 2.881 Å), and is 6.2 Å thick, with its lowest 50% of atoms held and Al and Ni outermost. In rev-vdW-DF2 it had the lowest surface energy of 8 endings of 5 low-index faces that aren't polar, each in its smallest cell, at chemical potentials midway between those of the film's equilibria with its two neighbouring solids. In rev-vdW-DF2's tests of this slab with Cl, CO and an adatom, a finer k-mesh than the energies' moved an energy of adsorption by up to 0.02 eV (1.2%), a wider cell (where the site was the same) by 0.01 eV (1.1%), and more held layers by 0.04 eV (2.9%), where the percentages are of those energies' mean size.", "method": "Plane-wave PAW DFT. rev-vdW-DF2 made the structures and vibrations, from starts that learned potentials proposed, and r²SCAN+rVV10, optB88-vdW and RPBE are single points on those structures. optB88-vdW is close kin to rev-vdW-DF2, so their agreement shows little, and RPBE has no dispersion, so it binds large fragments too weakly. A star marks what is adsorbed. Each fragment is alone in its cell on a clean face, where a film that grows is crowded and rough. Energies are electronic, with no zero-point energy unless they say so. The slab is Al32Ni32, with its lowest 32 atoms held, in a cell of 0.94 nm² by 22.5 Å, with a dipole correction. Its k-mesh is 2×2 shifted for structures and 3×3 for energies, which are extrapolated from a Gaussian smearing of 0.2 eV. Each energy had a search for lower electronic states. rev-vdW-DF2's also tested for a magnet, and the other methods have spin only where it found one. Free molecules and solids were relaxed in rev-vdW-DF2 too, in cells and meshes of their own, and each method has one cutoff for them and the slab. Atoms count as bonded within 1.22 times the sum of their covalent radii plus 0.1 Å, and hollows of different stacking aren't told apart. Wavenumbers are with the slab held still, so by the reduced mass the stretch of a bond to one of its atoms is too low, by up to about half where that atom is much the lighter.", "search": "The learned potential PET-MAD relaxed 32 starts, which were made by docking it at random sites. It then tried 16 changes to the lowest. Another learned potential relaxed 48 more starts. DFT relaxed 3 of the proposed structures.", "known_errors": ["Against 9 binding energies of H, O and small molecules on Ru, Rh and Ir, derived from measurements, the mean absolute error was 0.33 eV (29% of the mean size) in rev-vdW-DF2, 0.49 (43%) in r²SCAN+rVV10, 0.33 (29%) in optB88-vdW and 0.29 (25%) in RPBE. In rev-vdW-DF2, all of them were too strong. RPBE's error is mostly that of NH₃ and two alkanes, which it binds too weakly or not at all. In rev-vdW-DF2, 7 differences between them of over 0.2 eV (0.61 on average) were 25% off, and 100% had the right sign. So rev-vdW-DF2 missed our pass mark (0.2 eV and 25%, with differences under 50% off and 85% right in sign). Trends between faces are barely tested. No measured case had a halogen, a precursor or a large ligand, or was on Mo or a compound.", "A random 75 early fragments were searched again, about three times as hard and from another seed. In rev-vdW-DF2 that found a state over 0.1 eV lower (3% of a mean formation energy) in 6 of them, by at most 0.8 eV. The larger ones among them had had about 50 to 65 starts on PET-MAD, where later ones have 112."], "formation_energy_eV": {"reaction": "NH3(g) → NH* + H2(g)", "rev-vdW-DF2": -0.32, "r²SCAN+rVV10": -0.35, "optB88-vdW": -0.42, "RPBE": 0.18, "range": "0.60 eV, 189% of their mean size (0.10 eV without RPBE)", "signs": "differ, but only by RPBE's"}, "in_rev-vdW-DF2": {"bonded": "N to 2 Al and 1 Ni", "bonds_to_the_slab_Å": {"N1–Al(s)": [1.89, 1.89], "N1–Ni(s)": [1.98]}, "own_bonds_Å": {"N1–H2": 1.02}, "bader_charge_e": -1.36, "bader_charges_e": {"N1": -1.73, "H2": 0.37}, "work_function_eV": {"clean": 4.89, "with_it": 4.58}, "d_band_centre_of_the_bonded_atoms_when_clean_eV": -1.53, "largest_move_of_a_slab_atom_Å": 0.17, "wavenumbers_cm-1": "327 471 507 692 800 3400", "poses_and_their_eV_above_it_on_the_structures_mesh": [["N to 2 Al and 1 Ni", 0.0], ["N to 2 Al and 2 Ni", 0.25]], "structure_Å": "N1 0.00 0.00 1.07; H2 0.16 -0.12 2.08; Al(s) -1.37 -0.82 0.06; Al(s) 0.32 1.57 0.06; Ni(s) 1.28 -0.90 -0.13"}, "run_times": ["a search for a fragment's poses with the learned potential PET-MAD (66 atoms): 116 s on 16 vCPUs (Intel Xeon).", "relaxations with a learned potential, and not DFT (66 atoms): 4 s on one shared H100.", "rev-vdW-DF2 relaxation of a slab, 4 runs (64 to 66 atoms): 23 to 54 s each on 16 vCPUs (AMD EPYC).", "rev-vdW-DF2 single point on a slab, with a search for lower electronic states, 3 runs (64 to 66 atoms): 11 to 161 s each on 16 vCPUs (AMD EPYC).", "r²SCAN+rVV10 single point on a slab, with a search for lower electronic states, 2 runs (64 to 66 atoms): 71 to 96 s each on 16 vCPUs (AMD EPYC).", "optB88-vdW single point on a slab, with a search for lower electronic states, 2 runs (64 to 66 atoms): 18 s each on 16 vCPUs (AMD EPYC).", "RPBE single point on a slab, with a search for lower electronic states, 2 runs (64 to 66 atoms): 17 to 26 s each on 16 vCPUs (AMD EPYC).", "rev-vdW-DF2 force constants of an adsorbate by finite differences in the DFT code (66 atoms): 143 s on 16 vCPUs (AMD EPYC)."]}